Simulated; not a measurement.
{"formula": "Na4Ca2SnP4", "space_group": "Cc", "property": "orbital make-up of the electronic states", "method": {"name": "r²SCAN+rVV10, with Löwdin's projections of the states", "program": "our DFT code", "known_error": "In our tests on 61 crystals, our DFT code and VASP agreed within 0.05 eV on a centre and 1 point on a share nine times in ten, but another choice of orbitals often changes a share by 10 to 60% of itself, and typically moves a centre by 0.1 eV, or by 0.3 for an early metal's d and 0.7 for a metal's p."}, "notes": ["Our DFT code projects the states on free atoms' orbitals, made orthogonal by Löwdin's method, and our own script averages over energy, so counts and shares are approximate.", "A shell's centre is the mean energy of the middle 80% of its filled states, over all its element's atoms, and its marks are the means around their 10% and 90% points. Its count includes its share of the bonds, so a formally empty shell has one too.", "Energies are from the valence-band top, and states are counted down to −17 eV. A shell may have gaps between its marks, so its centre is a mean and needn't be a level. Weight in a distant band can pull a mark far out, and the centre too.", "The shares of the highest filled and the lowest empty state are means over any states that are degenerate with them. Those within 0.3 eV can differ, since a flatter band nearby can outweigh that state.", "The empty d shell of Ca is projected on for the shares, and not for the counts.", "The d shell of Ca is wide enough to take in part of the neighbours' states, so its weight in the filled states can be too high.", "These states are calculated without spin–orbit coupling, which would split Sn 5p.", "The remaining notes are on the crystal's structure and ground state.", "The gap in r²SCAN+rVV10 is typically 20 to 30% too narrow, by our tests."], "caution": "Some of these results are doubtful; see the notes after them.", "values": {"filled_shells": {"Sn 5s": {"electrons_per_atom": 1.2, "centre_eV": -8.37, "lower_mark_eV": -11.0, "upper_mark_eV": -5.6}, "Sn 5p": {"electrons_per_atom": 2.5, "centre_eV": null, "lower_mark_eV": null, "upper_mark_eV": -2.3}, "P 3p": {"electrons_per_atom": 4.5, "centre_eV": -1.48, "lower_mark_eV": -3.5, "upper_mark_eV": -0.5}}, "shares_within_0.3_eV_of_the_valence_band_top_percent": {"P 3p": 91, "Ca 3d": 5, "the rest": 4}, "shares_within_0.3_eV_of_the_conduction_band_bottom_percent": {"P 3p": 21, "Sn 5s": 13, "Ca 3d": 11, "Sn 5p": 4, "the rest": 51}, "shares_of_the_highest_filled_state_percent": {"P 3p": 94, "Ca 3d": 3, "the rest": 3}, "shares_of_the_lowest_empty_state_percent": {"P 3p": 17, "Sn 5s": 12, "Ca 3d": 10, "Sn 5p": 4, "the rest": 57}}, "structure": {"cell": {"a": 9.33, "b": 16.184, "c": 7.074, "beta": 92.34}, "sites": [["Na", "4a", 0, 0.0726, 0], ["Na", "4a", 0.0786, 0.4241, 0.5525], ["Na", "4a", 0.0862, 0.231, 0.6968], ["Na", "4a", 0.2945, 0.3556, 0.0249], ["Ca", "4a", 0.2838, 0.0265, 0.6963], ["Ca", "4a", 0.4967, 0.236, 0.7055], ["Sn", "4a", 0.296, 0.1671, 0.3157], ["P", "4a", 0.0058, 0.4107, 0.955], ["P", "4a", 0.0725, 0.0916, 0.4075], ["P", "4a", 0.2843, 0.3114, 0.4295], ["P", "4a", 0.294, 0.1617, 0.96]], "relaxed_in": "r²SCAN+rVV10", "starting_structure": "a calculated one from the Materials Project"}, "ground_state": {"method": "r²SCAN+rVV10", "program": "our DFT code", "energy_above_hull_meV_per_atom": 0, "magnetic_order": "none"}, "notes_on_the_results": {"notes": ["Part of Sn 5p lies far down, among the s bands, which pull its lower mark down to −9.3 eV, and can pull its centre too, which comes out at −4.80 eV, so neither is given as a value.", "The rest of the states lies in shells that aren't named, such as most elements' outer s, or in no orbital, as between the atoms. At the conduction-band bottom it is so large that the named shells are a poor description. Most metals' empty p shells aren't projected on, so their neighbours' counts and shares take in part of that weight."]}, "run_times": {"this_property": ["Our DFT code, r²SCAN+rVV10 single point with density of states, 2 runs (22 atoms, 36 k-points, 392-point k-mesh for the density of states): 2.0 min each on 16 vCPUs (Intel Xeon).", "Of these, the runs added for the analysis of the shells (methods run: r²SCAN+rVV10) used 32 vCPU-minutes.", "Of these, the runs added for the analysis of the band edges (methods run: r²SCAN+rVV10) used 33 vCPU-minutes.", "A calculation may also rest on runs that weren't added for it."]}}